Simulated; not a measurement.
{"film": "amorphous Nb₂O₅", "guest": "Li", "charge": "+1", "method": "Plane-wave PAW DFT in our DFT code, at Γ, in fixed periodic cells with one added atom of the guest. Many starts were proposed by a learned potential, and r²SCAN found every structure here, with a cutoff of 330 eV, coarse grids and a held total spin. Energies are single points at those structures, with a free spin and the program's search for lower electronic states, in r²SCAN, r²SCAN+rVV10 and PBEsol at 570 eV, and in HSE06 and DD-PBE0 at 510 eV. (The cutoffs are smooth, and the program's warnings quote their upper ends, 10% higher.) Another method may prefer another site, spin or path than r²SCAN's. DD-PBE0 is PBE0 with 1/ε∞ of exact exchange, here 0.21. A full shell with a wide gap was tested for a magnetic state only in r²SCAN. There is no spin–orbit coupling, and no thermal or zero-point term. A cell's highest filled and lowest empty Kohn–Sham levels are given where they lie at the guest, shifted for its images, which can put them outside the gap.", "cells": "The film is modelled by 6 periodic cells, with no surface, which were chosen from 8 for a low energy and a wide gap. First the learned potential PET-MAD-S 1.6 quenched them from the melt at a median rate of about 60 K/ps, with springs to keep hot anions from pairing. r²SCAN, in an earlier build of our DFT code, then aged each by keeping whichever of over 100 local disturbances lowered it, and r²SCAN+rVV10 relaxed it to zero stress. This record uses 2 of them.", "check_against_measurements": "This film and charge haven't been checked. In the method's main check, which it missed, singly charged ions' barriers in SiO₂ and As₂Se₃ were about a quarter too low. Six looser comparisons were from 56% too low to 31% too high, and four disputed or doubtful measurements were missed by factors of 2 to 9.", "known_errors": "Cells' barriers scatter by a median 21% of their mean. A missed chain leaves a barrier too high, and a missed site too low. Searched twice as hard from another seed, 11 barriers under 2.8 eV moved by a mean of 7% (37% at worst). Higher ones are usually too high: 11 moved by a mean of 12% (39% at worst), mostly downwards. The RPA, at r²SCAN's structures, differed from 113 full shells' barriers by a mean of 4%, and VASP's r²SCAN from 14 barriers by 1%. In cells four times as large, 9 barriers at charge +1 moved by a mean of 1.4%, and 3 other saddles weren't found again. Real films have rarer and deeper traps, and other defects, than a few small cells do.", "film_alone": {"atoms_in_a_cell": {"Nb": 30, "O": 75}, "density_g_per_cm3": 4.68, "r²SCAN_permittivity_at_Γ_as_a_median_of_three_cells": {"static": 28.26, "optical": 4.8}, "gap_at_Γ_eV": {"r²SCAN": 3.12, "r²SCAN+rVV10": 3.12, "PBEsol": 2.72, "HSE06": 4.12, "DD-PBE0": 4.53}}, "definitions": "A cell's barrier is the highest top on the lowest chain of hops found that takes the guest from its lowest site to a site at least 10 Å away, and counts from the lowest site. The search, in r²SCAN, pulled the guest from the low sites in many directions, ran elastic bands between some of them, converged the saddles that mattered, and relaxed to both sides of each. The other methods were run only at the first site and r²SCAN's one or two highest tops, so they can miss their own highest. It's that atom's own barrier, with no field and no other defect. The charge is the whole cell's, and the barrier has no correction for its images. The film's strain energy is that of its atoms as they stand, with the guest taken away, over the untouched film. Its lasting change compares the last site with the first, each emptied and relaxed. Two of the film's atoms count as bonded up to 0.33 Å over their covalent radii's sum, unless both are Si, Ge, B or P and they share two or more N, O or C neighbours. A bond is listed as broken or made only if their distance also changes by over 0.5 Å, and a metal's contacts with metals, Si or Ge aren't listed.", "this_charge's_mean_energy_over_the_stablest_at_mid-gap_eV": {"r²SCAN": 0.0, "HSE06": 0.0}, "mean_barrier_eV": {"r²SCAN": 0.84, "r²SCAN+rVV10": 0.83, "PBEsol": 0.72, "HSE06": 0.82, "DD-PBE0": 0.82}, "methods_spread_percent_of_r²SCAN's": 14, "methods_agree_on_the_cells'_order": true, "rates": {"about": "log₁₀ of the rate a second of such a move, from each method's mean barrier, with an assumed prefactor of 10¹³ a second, no field, and the film and the charge unchanged. An error of 0.2 eV is 1.5 powers of ten at 400 °C.", "100 °C": {"r²SCAN": 1.7, "r²SCAN+rVV10": 1.8, "PBEsol": 3.3, "HSE06": 1.9, "DD-PBE0": 1.9, "r²SCAN's_slowest_and_fastest_cells": [1.3, 2.1]}, "400 °C": {"r²SCAN": 6.7, "r²SCAN+rVV10": 6.8, "PBEsol": 7.6, "HSE06": 6.9, "DD-PBE0": 6.9, "r²SCAN's_slowest_and_fastest_cells": [6.5, 6.9]}}, "by_cell": {"cell 1": {"search": "237 pulls and 5 bands met 65 sites and 27 converged saddles, in 6,984 force calls, of which the last 3,819 gained little or nothing.", "barrier_eV": {"r²SCAN": 0.87, "r²SCAN+rVV10": 0.86, "PBEsol": 0.73, "HSE06": 0.82, "DD-PBE0": 0.83, "RPA on r²SCAN's orbitals, at Γ only, with a screening cutoff of 400 eV": 0.76}, "r²SCAN": {"lowest_site": {"film's_bonds_changed": {"broken": {"Nb–O": 1}}, "neighbours_Å": "O 1.94, O 1.95, O 2.03, O 2.15", "guest's_Bader_charge_e": 0.92, "cell's_moment_μB": 0, "film's_strain_energy_eV": 0.46, "atoms_within_3.6_Å_of_the_guest_xyz": "O 1.38 0.60 -1.22; O 0.15 -0.61 1.85; O -0.42 1.76 0.93; O -2.08 -0.36 0.42; O -0.97 1.85 -1.86; Nb -1.39 -1.81 1.97; Nb -0.34 1.00 2.82; O -0.68 -2.93 0.69; Nb -1.52 2.76 -0.20; Nb 0.68 1.45 -2.78; O 3.33 0.49 0.99; O 2.11 -1.85 -2.25"}, "highest_top": {"distance_from_the_lowest_site_Å": 5.6, "film's_bonds_changed_since_then": {"made": {"Nb–O": 1}}, "neighbours_Å": "O 1.83, O 1.87, O 2.25, O 2.31", "guest's_Bader_charge_e": 0.91, "cell's_moment_μB": 0, "film's_strain_energy_eV": 0.64, "atoms_within_3.6_Å_of_the_guest_xyz": "O 0.34 1.80 0.12; O -0.26 -1.70 0.73; O 0.13 -1.14 -1.93; O -0.71 0.71 2.08; O 1.60 -0.18 2.02; Nb -0.89 -2.32 -0.91; Nb 1.13 1.68 1.98; O -2.40 -0.92 -1.20; Nb -0.04 2.66 -1.53; O 0.64 1.41 -2.67; Nb 1.16 -2.05 2.23; O -2.00 2.02 -1.74"}, "hops": [{"top_eV": 0.66, "neighbours_at_the_top_Å": "O 1.83, O 1.86, O 2.00, O 2.41", "next_site_eV": 0.38, "neighbours_there_Å": "O 2.04, O 2.09, O 2.14, O 2.33, O 2.35", "guest_moves_Å": 5.0, "film's_largest_move_Å": 0.2, "lesser_sites_passed": 2}, {"top_eV": 0.87, "neighbours_at_the_top_Å": "O 1.83, O 1.87, O 2.25, O 2.31", "next_site_eV": 0.32, "neighbours_there_Å": "O 1.99, O 2.04, O 2.06, O 2.20, O 2.23", "guest_moves_Å": 4.2, "film's_largest_move_Å": 0.6, "lesser_sites_passed": 3}, {"top_eV": 0.79, "neighbours_at_the_top_Å": "O 1.91, O 2.11, O 2.40, O 2.49", "next_site_eV": 0.35, "neighbours_there_Å": "O 1.88, O 1.98, O 2.13, O 2.54", "guest_moves_Å": 5.1, "film's_largest_move_Å": 0.3, "lesser_sites_passed": 2}, {"top_eV": 0.55, "neighbours_at_the_top_Å": "O 1.83, O 1.89, O 1.98", "next_site_eV": 0.17, "neighbours_there_Å": "O 1.94, O 1.95, O 1.98, O 2.11", "guest_moves_Å": 3.5, "film's_largest_move_Å": 0.4, "lesser_sites_passed": 1}, {"top_eV": 0.37, "neighbours_at_the_top_Å": "O 1.92, O 1.92, O 2.26, O 2.33, O 2.48", "next_site_eV": 0.04, "neighbours_there_Å": "O 1.95, O 2.08, O 2.18, O 2.28, O 2.53", "guest_moves_Å": 2.7, "film's_largest_move_Å": 0.3}], "film's_bonds_changed_at_the_end": {"made": {"Nb–O": 1}}, "lasting_change_in_the_film_eV": 0.0}}, "cell 2": {"search": "238 pulls and 22 bands met 35 sites and 10 converged saddles, in 4,381 force calls, of which the last 3,806 gained little or nothing.", "barrier_eV": {"r²SCAN": 0.81, "r²SCAN+rVV10": 0.8, "PBEsol": 0.7, "HSE06": 0.82, "DD-PBE0": 0.82}, "r²SCAN": {"lowest_site": {"film's_bonds_changed": "none", "neighbours_Å": "O 1.99, O 2.00, O 2.02, O 2.03", "guest's_Bader_charge_e": 0.91, "cell's_moment_μB": 0, "film's_strain_energy_eV": 0.44, "atoms_within_3.6_Å_of_the_guest_xyz": "O -0.83 -0.76 1.65; O -0.23 1.69 1.04; O -0.85 0.02 -1.83; O 1.05 -1.71 0.34; O -2.99 0.24 0.24; Nb -0.76 0.86 2.82; Nb -2.70 -0.18 -1.63; Nb -0.56 -2.59 1.75; O -2.55 -2.08 -1.01; Nb 2.59 -2.06 1.20; Nb 0.45 3.44 0.68; O 0.13 3.35 -1.29; O 1.45 1.66 -2.84"}, "highest_top": {"distance_from_the_lowest_site_Å": 4.2, "film's_bonds_changed_since_then": "none", "neighbours_Å": "O 1.93, O 2.00, O 2.06, O 2.20, O 2.32", "guest's_Bader_charge_e": 0.91, "cell's_moment_μB": 0, "film's_strain_energy_eV": 0.72, "atoms_within_3.6_Å_of_the_guest_xyz": "O 1.92 -0.24 -0.07; O -1.29 1.53 0.03; O 0.45 0.77 1.86; O -0.96 -1.74 -0.94; O 0.33 0.77 -2.16; O -1.79 -0.81 1.64; Nb -1.38 0.97 2.10; Nb -0.75 -0.97 -2.62; Nb 2.34 -0.04 -1.87; Nb 2.34 -0.12 1.93; O 1.17 -1.54 -2.58; O -2.29 0.27 -2.36; O 1.54 -1.77 2.37; Nb -2.46 1.85 -1.39"}, "hops": [{"top_eV": 0.44, "top_is": "a site with next to no barrier beside it", "neighbours_at_the_top_Å": "O 1.85, O 1.91, O 2.02", "next_site_eV": 0.33, "neighbours_there_Å": "O 1.97, O 1.98, O 2.06, O 2.23, O 2.41", "guest_moves_Å": 2.7, "film's_largest_move_Å": 0.3, "lesser_sites_passed": 2}, {"top_eV": 0.81, "neighbours_at_the_top_Å": "O 1.93, O 2.00, O 2.06, O 2.20, O 2.32", "next_site_eV": 0.32, "neighbours_there_Å": "O 1.99, O 2.11, O 2.12, O 2.14, O 2.15, O 2.36", "guest_moves_Å": 3.4, "film's_largest_move_Å": 0.3}, {"top_eV": 0.47, "neighbours_at_the_top_Å": "O 1.90, O 1.99, O 2.26, O 2.46, O 2.50, O 2.50", "next_site_eV": 0.23, "neighbours_there_Å": "O 1.94, O 1.95, O 2.02, O 2.36, O 2.50", "guest_moves_Å": 3.2, "film's_largest_move_Å": 0.2, "lesser_sites_passed": 1}, {"top_eV": 0.6, "neighbours_at_the_top_Å": "O 2.12, O 2.14, O 2.22, O 2.25", "next_site_eV": 0.29, "neighbours_there_Å": "O 1.98, O 2.02, O 2.05, O 2.25", "guest_moves_Å": 5.7, "film's_largest_move_Å": 0.3, "lesser_sites_passed": 2}, {"top_eV": 0.4, "neighbours_at_the_top_Å": "O 1.93, O 2.05, O 2.17", "next_site_eV": 0.2, "neighbours_there_Å": "O 1.95, O 1.96, O 1.97, O 2.04", "guest_moves_Å": 1.9, "film's_largest_move_Å": 0.3}], "film's_bonds_changed_at_the_end": "none", "lasting_change_in_the_film_eV": 0.0}}}, "run_times": ["further relaxations at one charge, in r²SCAN at the searches' cutoff, in our DFT code, 2 runs (106 atoms): 1,296 to 1,453 s each on 8 vCPUs (AMD EPYC).", "a stretch of the search for hops, in r²SCAN at the searches' cutoff, in our DFT code, 3 runs (106 atoms): 1,863 to 7,267 s each on 8 vCPUs (AMD EPYC).", "a stretch of the search for hops, in r²SCAN at the searches' cutoff, in our DFT code, 2 runs (106 atoms): 2,413 to 7,374 s each on 16 vCPUs (Intel Xeon).", "single points in r²SCAN, with the search for lower states, in our DFT code, 6 runs (105 to 106 atoms): 92 to 1,272 s each on 8 vCPUs (AMD EPYC, AMD EPYC 9755, Intel Xeon).", "single points in r²SCAN, then r²SCAN+rVV10, then PBEsol, with the search for lower states, in our DFT code, 5 runs (106 atoms): 101 to 428 s each on 8 vCPUs (AMD EPYC, Intel Xeon).", "single points in HSE06, then DD-PBE0, with the search for lower states, in our DFT code, 3 runs (106 atoms): 199 to 369 s each on 16 vCPUs (AMD EPYC, Intel Xeon, Intel Xeon Platinum 8488C).", "relaxations of the film with the guest taken out, in r²SCAN at the searches' cutoff, in our DFT code, 2 runs (105 atoms): 171 to 612 s each on 4 vCPUs (AMD EPYC, Intel Xeon).", "single point with r²SCAN, then the RPA, in our DFT code, 3 runs (106 atoms): 43 to 44 s each on one H100.", "bands that could complete a lower chain, in r²SCAN at the searches' cutoff, in our DFT code (106 atoms): 29 s on one H100.", "single points in HSE06, then DD-PBE0, with the search for lower states, in our DFT code, 2 runs (106 atoms): 14 s each on one H200."]}